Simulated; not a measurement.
{"formula": "Sr2CdZn4Sn3", "space_group": "P-4m2", "property": "Mössbauer parameters", "of": {"nucleus": "119Sn"}, "method": {"name": "r²SCAN", "program": "dft", "known_error": "In our tests its isomer shifts missed 27 measured ones by 0.12 mm/s on average, and its splittings were typically a quarter off, and too large for tin(II)."}, "notes": ["The parameters are for atoms at rest. The splitting has the sign of eQVzz, for the excited nucleus's tabulated quadrupole moment Q of −132 mb (Stone, IAEA, INDC(NDS)-0833, 2021). A site's number counts its element's sites in the structure's order.", "The isomer shift is against CaSnO₃ or SnO₂, from the density at the nucleus by a straight line that is fitted to measured shifts. How well it ranks similar crystals hasn't been tested.", "Spin–orbit coupling is left out, which can move the gradients at and beside Sn. In our tests it moved some heavy elements' by next to nothing, and Bi's in Bi₂Se₃ by over half.", "The remaining notes are on the crystal's structure and ground state.", "r²SCAN puts grey tin, the reference for Sn, about 0.1 eV per atom too far below white tin, the metal (against the real difference in Mehl et al., arXiv:2010.07168). So a metal's formation energy can be about 0.1 eV too high for each Sn atom, as our fit to measured intermetallics also finds, with a wide scatter. That changes its energy above the hull only where elemental Sn is a competing phase."], "structure": {"cell": {"a": 4.527, "c": 11.577}, "sites": [["Sr", "2g", 0, 0.5, 0.2555], ["Cd", "1a", 0, 0, 0], ["Zn", "1c", 0.5, 0.5, 0.5], ["Zn", "1d", 0, 0, 0.5], ["Zn", "2g", 0, 0.5, 0.8614], ["Sn", "1b", 0.5, 0.5, 0], ["Sn", "2g", 0, 0.5, 0.6335]], "relaxed_in": "r²SCAN", "starting_structure": "a calculated one from the Alexandria database"}, "values": {"sites": {"Sn1": {"isomer_shift_mm_per_s": 1.98, "quadrupole_splitting_mm_per_s": 0.98, "Vzz_1e21_V_per_m2": -11.8, "asymmetry": 0, "Vzz_axis": "along c"}, "Sn2": {"isomer_shift_mm_per_s": 1.8, "quadrupole_splitting_mm_per_s": -0.04, "Vzz_1e21_V_per_m2": 0.48, "asymmetry": 0.19, "Vzz_axis": "at right angles to c"}}, "mean_isomer_shift_mm_per_s": 1.86}, "ground_state": {"method": "r²SCAN", "program": "dft", "energy_above_hull_meV_per_atom": 13, "magnetic_order": "none"}, "notes_on_the_results": {"notes": ["At Sn2, a coarser mesh of k-points changes the quadrupole splitting by 0.01 mm/s.", "By Löwdin's projections, Sn1's valence shell holds 1.61 s and 3.63 p electrons, of which the p orbital along the axis of Vzz holds 1.25 electrons, and the two across it 1.19 each on average; Sn2's valence shell holds 1.50 s and 3.74 p electrons, of which the p orbital along the axis of Vzz holds 1.23 electrons, and the two across it 1.25 each on average. These counts move charge from anions to cations, so they compare only between sites with like neighbours, and to about 0.03 electron. So small an imbalance says little about the gradient. In a few test crystals an s electron was worth about +3.6 mm/s of shift, and a p electron −0.4."]}, "run_times": {"this_property": ["r²SCAN single point with electric field gradients, 2 runs (10 atoms): 12 s (784 k-points) and 23 s (1,620 k-points) on 16 vCPUs (AMD EPYC).", "r²SCAN single point (10 atoms, 384 k-points): 29 s on 4 vCPUs (AMD EPYC).", "Together these used 11 vCPU-minutes."]}}